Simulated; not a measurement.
{"formula": "K2Sn2S3", "space_group": "I2_13", "property": "effective masses", "method": {"name": "r²SCAN+rVV10 without spin–orbit coupling or phonons, as the bare bands' conductivity masses, averaged over each edge's carriers at 300 K", "program": "The DFT code and BoltzTraP2 26.3.1", "known_error": "In our tests against HSE06 with spin–orbit coupling, r²SCAN's mean masses were 8% off for the electrons of 12 semiconductors and 13% off for the holes of nine, which were mostly too light."}, "notes": ["The distance to the next band is the least at one k-point, among the states within 0.1 eV of the edge.", "Spin–orbit coupling on its heavy atoms can change the masses markedly.", "Coordinates of k are in the reciprocal axes of the conventional cell.", "The remaining notes are on the crystal's structure and ground state.", "The gap in r²SCAN+rVV10 is typically 20 to 30% too narrow, by our tests.", "With spin–orbit coupling a gap in r²SCAN+rVV10 is usually too narrow, so it needn't be nearer the real one than the gap without."], "values": {"electron_mass_mₑ": 0.47, "electron_density_of_states_mass_mₑ": 2.0, "effective_density_of_conduction_states_at_300_K_per_cm3": 7.3e+19, "conduction_bottom_at": "near k = (0.6, 0, 0)", "distance_to_the_next_conduction_band_eV": 0.0, "hole_mass_mₑ": 0.47, "hole_density_of_states_mass_mₑ": 0.42, "effective_density_of_valence_states_at_300_K_per_cm3": 6.9e+18, "valence_top_at": "H", "distance_to_the_next_valence_band_eV": 1.32}, "structure": {"cell": {"a": 9.565}, "sites": [["K", "8a", 0.0366, 0.0366, 0.0366], ["Sn", "8a", 0.2628, 0.2628, 0.2628], ["S", "12b", 0.3142, 0, 0.25]], "relaxed_in": "r²SCAN+rVV10", "starting_structure": "a calculated one, made by putting other elements into a structure from the Materials Project or the Crystallography Open Database and relaxing it with the learned potential PET-OMat"}, "ground_state": {"method": "r²SCAN+rVV10", "program": "dft", "energy_above_hull_meV_per_atom": 46, "magnetic_order": "none"}, "run_times": {"this_property": ["r²SCAN+rVV10 single point with band energies, 2 runs (14 atoms, 3×3×3 k-mesh): 9 s (bands at 1 k-point) and 15 s (bands at 11 k-points) on 4 vCPUs.", "r²SCAN+rVV10 single point with band energies, 5 runs (14 atoms, 3×3×3 k-mesh): from 13 s (bands at 73 k-points) to 46 s (bands at 320 k-points) on 16 vCPUs (Intel Xeon), summing to 2.5 min.", "BoltzTraP2, band interpolation and Boltzmann transport (14 atoms, 4 bands, 561 irreducible k-points): 5 s on 4 vCPUs (AMD EPYC).", "Together these used 41 vCPU-minutes."]}}